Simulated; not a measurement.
{"formula": "Cu3Zn3(AsO4)4", "space_group": "P2_1/c", "property": "orbital make-up of the electronic states", "method": {"name": "r²SCAN+U (U = 3 eV on Cu), with Löwdin's projections of the states", "program": "our DFT code", "known_error": "In our tests on eleven compounds of Cr to Ni, VASP's U, which acts on other orbitals than our DFT code's, gave the d states 1 to 9 points more of the valence edge, in one made the lowest empty state another band's, and moved the d states' centre up by up to 0.4 eV and the anion's p down by up to 0.6 in the five where those were compared, while another choice of orbitals often changes a share by 10 to 60% of itself."}, "notes": ["Our DFT code projects the states on free atoms' orbitals, made orthogonal by Löwdin's method, and our own script averages over energy, so counts and shares are approximate.", "A shell's centre is the mean energy of the middle 80% of its filled states, over all its element's atoms, and its marks are the means around their 10% and 90% points. Its count includes its share of the bonds, so a formally empty shell has one too.", "What a shell has below the lowest energy that is counted, as in the 2s bands of N, O and F, is left out, so its count can be short.", "In our tests against measurement (in arXiv:1505.05245 and arXiv:2007.11150), r²SCAN put the d states of Zn and Cd 1.6 to 3.2 eV too high.", "Energies are from the valence-band top, and states are counted down to −12 eV, or −17 for Zn 3d and As 4s. A shell may have gaps between its marks, so its centre is a mean and needn't be a level. Weight in a distant band can pull a mark far out, and the centre too.", "The U lowers the filled states of the shell that it acts on and raises the empty ones, so these figures depend on its size.", "The shares of the highest filled and the lowest empty state are means over any states that are degenerate with them. Those within 0.3 eV can differ, since a flatter band nearby can outweigh that state.", "The rest of the states lies in shells that aren't named, such as most elements' outer s, or in no orbital, as between the atoms. Most metals' empty p shells aren't projected on, so their neighbours' counts and shares take in part of that weight.", "The remaining notes are on the crystal's structure and ground state.", "In our tests on ten oxides and oxychlorides of divalent Cu, the gap in r²SCAN with a U missed measured ones by 0.4 eV on average, and was from 1.0 too narrow to 0.4 too wide.", "r²SCAN+U can choose the wrong magnetic order, or give one to a crystal that really has none."], "caution": "The crystal's structure or ground state is in some doubt; see the notes after the results.", "values": {"filled_shells": {"Cu 3d": {"electrons_per_atom": 9.2, "centre_eV": -3.45, "lower_mark_eV": -5.7, "upper_mark_eV": -1.4}, "Zn 3d": {"electrons_per_atom": 9.9, "centre_eV": -4.24, "lower_mark_eV": -5.6, "upper_mark_eV": -2.2}, "As 4s": {"electrons_per_atom": 0.5, "centre_eV": -9.05, "lower_mark_eV": -9.6, "upper_mark_eV": -5.9}, "As 4p": {"electrons_per_atom": 1.2, "centre_eV": -5.08, "lower_mark_eV": -6.7, "upper_mark_eV": -2.2}, "O 2p": {"electrons_per_atom": 5.1, "centre_eV": -2.99, "lower_mark_eV": -6.7, "upper_mark_eV": -0.7}}, "shares_within_0.3_eV_of_the_valence_band_top_percent": {"O 2p": 79, "Zn 3d": 12, "Cu 3d": 6, "As 4p": 1, "the rest": 2}, "shares_within_0.3_eV_of_the_conduction_band_bottom_percent": {"Cu 3d": 68, "O 2p": 25, "As 4p": 1, "As 4s": 1, "the rest": 6}, "shares_of_the_highest_filled_state_percent": {"O 2p": 74, "Zn 3d": 13, "Cu 3d": 11, "the rest": 2}, "shares_of_the_lowest_empty_state_percent": {"Cu 3d": 66, "O 2p": 24, "As 4p": 2, "As 4s": 1, "the rest": 6}, "other_spins_edge_below_the_valence_band_top_eV": 0.09, "other_spins_edge_above_the_conduction_band_bottom_eV": 0.07, "top_and_bottom_have_opposite_spins": true}, "structure": {"cell": {"a": 8.523, "b": 5.089, "c": 15.432, "beta": 111.09}, "sites": [["Cu", "2a", 0, 0, 0], ["Cu", "4e", 0.2928, 0.005, 0.6223], ["Zn", "2d", 0.5, 0, 0.5], ["Zn", "4e", 0.1987, 0.5497, 0.7158], ["As", "4e", 0.0849, 0.4942, 0.8978], ["As", "4e", 0.4645, 0.5109, 0.3512], ["O", "4e", 0.004, 0.7016, 0.3956], ["O", "4e", 0.0711, 0.7139, 0.0916], ["O", "4e", 0.1068, 0.097, 0.3], ["O", "4e", 0.2543, 0.078, 0.4932], ["O", "4e", 0.3125, 0.5907, 0.2458], ["O", "4e", 0.3461, 0.1117, 0.154], ["O", "4e", 0.4061, 0.68, 0.4261], ["O", "4e", 0.4812, 0.1835, 0.3691]], "relaxed_in": "r²SCAN+U (U = 3 eV on Cu)", "starting_structure": "a calculated one from the Materials Project"}, "ground_state": {"method": "r²SCAN+U", "program": "our DFT code", "energy_above_hull_meV_per_atom": 25, "magnetic_order": "ferrimagnetic", "kind_of_order_is_decided_in_this_method": false}, "notes_on_the_results": {"notes": ["The remaining notes are on the crystal's structure and ground state.", "The magnetic order is undecided, since the lowest states are too close to rank with confidence.", "The gap depends on the order: in r²SCAN+U and on the same k-points, another state, with opposed spins and no net moment, has a gap that is 0.17 eV wider.", "The electrons with a U may settle in several states, and this is the lowest that a search found in this cell."]}, "run_times": {"this_property": ["Our DFT code, r²SCAN+U single point with density of states (52 atoms, 45 k-points, 308-point k-mesh for the density of states, spin-polarised): 5.0 min on 16 vCPUs (AMD EPYC)."]}}